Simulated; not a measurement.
{"formula": "Ba3Ga2Sb4", "space_group": "C2/c", "property": "relaxed structure and formation energy", "method": {"name": "r²SCAN+rVV10", "program": "dft"}, "notes": ["DFT took every step of the relaxation. No distortion of lower symmetry was looked for, except any that an order of spins or orbitals brings, so the crystal may be unstable against one.", "The values with spin–orbit coupling rest on a further run, with no atom moved. All the others leave it out.", "The hull is built from a list of measured and predicted phases of these elements, in the same method. Most of those were relaxed by a learned potential and then loosely by DFT, which in a few left the potential's cell as it was.", "A label such as Ba1 counts that element's sites, in the structure's order.", "The formation energy is relative to bcc Ba, α-Ga and rhombohedral Sb.", "Without spin–orbit coupling, a narrow gap in r²SCAN+rVV10 of a compound of Sb, Te, Hg or Tl can be too wide as well as too narrow.", "With spin–orbit coupling a gap in r²SCAN+rVV10 is usually too narrow, so it needn't be nearer the real one than the gap without."], "caution": "Some of these results are doubtful; see the notes after them.", "values": {"formation_energy_eV_per_atom": -0.888, "energy_above_hull_meV_per_atom": 46, "cohesive_energy_eV_per_atom": 3.55, "band_gap_eV": 0.56, "gap_is_direct": false, "least_direct_gap_eV": 0.67, "density_g_per_cm3": 5.37, "volume_Å3_per_atom": 35.71, "magnetic_order": "none", "formation_energy_with_spin_orbit_eV_per_atom": -0.889, "band_gap_with_spin_orbit_eV": 0.45, "least_direct_gap_with_spin_orbit_eV": 0.59, "dimensions_of_bonding": 3, "is_polar": false, "nearest_neighbours_Å": {"Ga–Sb": 2.68, "Ba–Sb": 3.42}, "neighbours": {"Ba1": "6 Sb (2 at 3.42, 2 at 3.43 and 2 at 3.53 Å) and 2 Ga at 3.89 Å", "Ba2": "6 Sb at 3.42 to 3.87 Å and 1 Ga at 3.81 Å", "Ga": "4 Sb at 2.68 to 2.75 Å, 1 Ga at 3.52 Å and 2 Ba at 3.81 and 3.89 Å", "Sb1": "2 Ga at 2.74 and 2.75 Å (80° apart) and 5 Ba at 3.51 to 3.87 Å", "Sb2": "2 Ga at 2.68 and 2.70 Å (118° apart) and 4 Ba (2 at 3.42 and 2 at 3.43 Å)"}, "lowest_mixture_of_other_formulas": [{"formula": "Ba7Ga4Sb9", "space_group": "Pmmn", "share_of_atoms": 0.889, "formation_energy_eV_per_atom": -0.967, "structure_is_from": "the Materials Project"}, {"formula": "BaGa2Sb2", "space_group": "Pnma", "share_of_atoms": 0.111, "formation_energy_eV_per_atom": -0.664, "structure_is_from": "the Materials Project"}], "energy_above_that_mixture_meV_per_atom": 46}, "structure": {"cell": {"a": 14.946, "b": 11.566, "c": 7.437, "beta": 90.32}, "sites": [["Ba", "4e", 0, 0.1029, 0.25], ["Ba", "8f", 0.1244, 0.3757, 0.5369], ["Ga", "8f", 0.2038, 0.1178, 0.9278], ["Sb", "8f", 0.1209, 0.321, 0.0238], ["Sb", "8f", 0.1577, 0.0838, 0.5837]], "relaxed_in": "r²SCAN+rVV10", "before_relaxation": {"source": "a calculated one from the Alexandria database", "space_group": "C2/c", "cell": {"a": 15.143, "b": 11.714, "c": 7.553, "beta": 90.21}, "sites": [["Ba", "4e", 0, 0.1029, 0.25], ["Ba", "8f", 0.1253, 0.376, 0.5381], ["Ga", "8f", 0.204, 0.1185, 0.9264], ["Sb", "8f", 0.1203, 0.3214, 0.0236], ["Sb", "8f", 0.1573, 0.0838, 0.5829]]}}, "notes_on_the_results": {"notes": ["With a gap as narrow as this crystal's, r²SCAN+rVV10 can put the wrong valley lowest, as it does in Ge.", "Started from a learned potential's guess instead, DFT relaxes the crystal into another form, which isn't clearly lower.", "Another structure of this formula, one from OQMD in space group C2/m, lies 6 meV per atom above the crystal.", "No moments survive from a start with parallel spins.", "The band gap is indirect, from Γ to a point near k = (0.42, 0, 0.04). At their nearest, the two edges' k-points lie 0.18 Å⁻¹ apart. The least direct gap lies at a point near k = (0.25, 0, 0.02). Here k is in the reciprocal axes of the conventional cell."], "on_the_method": {"known_error": "On compounds with a large volume per atom in our tests, it missed measured formation enthalpies by 0.06 eV per atom and volumes by 1.7% on average. Its competing phases and elements may have used any of our builds. Put on one zero, their energies agreed within 0.13 meV per atom in nine of ten, but about one magnetic run in fifty ended in another state."}}, "run_times": {"relaxation_and_ground_state": ["The learned potential PET-MAD, first guess at the structure, which DFT may not use (18 atoms): 16 s on 4 vCPUs (AMD EPYC).", "r²SCAN+rVV10 single point, 2 runs (18 atoms, spin-polarised): 12 s (18 k-points) and 12 s (16 k-points) on 16 vCPUs (AMD EPYC).", "r²SCAN+rVV10 single point (18 atoms, 24 k-points): 20 s on 4 vCPUs (AMD EPYC).", "r²SCAN+rVV10 relaxation, 5 runs (18 atoms): from 13 s (16 k-points, 5 steps) to 27 s (30 k-points, 8 steps) on 16 vCPUs (AMD EPYC), summing to 91 s.", "r²SCAN+rVV10 single point with band energies, 5 runs (18 atoms, 48 k-points): from 15 s (bands at 17 k-points) to 28 s (bands at 81 k-points) on 16 vCPUs (AMD EPYC), summing to 1.7 min.", "r²SCAN+rVV10+SOC single point with band energies, 2 runs (18 atoms, 24 k-points): 23 s (bands at 13 k-points) and 28 s (with a search for the band edges over many further k-points) on 16 vCPUs (AMD EPYC).", "Together these used 73 vCPU-minutes."]}}